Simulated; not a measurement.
{"formula": "HgCl", "space_group": "I4/mmm", "property": "the optical frequencies, with the atoms that move in each", "method": {"name": "lattice dynamics at Γ, starting from the crystal as relaxed in vdW-DF2", "program": "VASP 6.6.1", "run_in": "vdW-DF2", "as_run": ["VASP calculated the vibrations at Γ from displacements in vdW-DF2, for the relaxed crystal."], "in_general": "The harmonic frequencies at the zone centre of the primitive cell are calculated in the ground state's own method and magnetic order, for a metal or an insulator. They leave out the longitudinal shift, anharmonicity and the rest of the zone, so they can't show that a crystal is stable. Against 15 or more crystals' measurements, r²SCAN's and HSE06's highest frequency was typically 2 or 3% off, more if soft. Our DFT code gives the force constants, or VASP the forces on displaced atoms, from which our own scripts take them. The scripts impose the crystal's symmetry and the acoustic sum rule, and find the modes."}, "notes": ["VASP calculated the vibrations at Γ from displacements in vdW-DF2, for the relaxed crystal."], "values": {"lowest_optical_vibration_at_Γ_in_cm⁻¹": 39, "highest_vibration_at_Γ_without_the_longitudinal_shift_in_cm⁻¹": 233}, "structure": {"cell": {"a": 4.689, "c": 11.353}, "sites": [["Hg", "4e", 0, 0, 0.1174], ["Cl", "4e", 0, 0, 0.3415]], "relaxed_in": "vdW-DF2", "starting_structure": "a measured one from the Crystallography Open Database"}, "notes_on_the_results": {"notes": ["Optical vibrations at Γ in cm⁻¹, each with the element that has the largest share of its kinetic energy: 39 (×2, 99% Hg), 67 (×2, 85% Cl), 118 (×2, 99% Cl), 136 (69% Hg), 190 (85% Cl), 233 (69% Cl). In a polar crystal these are the transverse frequencies.", "Each element's frequency in cm⁻¹, if one of its atoms moved in every primitive cell, all in step, with the other atoms held, as a root mean square over sites and directions: Hg 81 and Cl 135. The root mean square of all the frequencies at Γ, with the three acoustic ones as zero, is 111 cm⁻¹."]}, "run_times": {"this_calculation": ["VASP, vdW-DF2 forces in one displaced cell for Γ phonons, 6 runs (4 atoms, 128 k-points): 34 to 63 s each on 16 vCPUs, summing to 4.7 min."]}}